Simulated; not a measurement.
{"formula": "Na2Zn3(SeO3)4", "space_group": "C2/c", "property": "an insulator's band gap by Slater's half-occupation idea, a semilocal stand-in for GW", "method": {"name": "the DFT-1/2 method, starting from the crystal as relaxed in r²SCAN", "program": "VASP 6.6.1; Quantum ESPRESSO 7.5 for the free atoms' tabulated potentials", "run_in": "PBEsol-1/2", "in_general": "Ferreira, Marques and Teles's method (2008) adds to PBEsol the change in an atom's potential on losing half an electron, cut off to give the widest gap. It is self-consistent, without spin–orbit coupling. Against Tran and Blaha's measured gaps (2017), ours average 0.3 eV too wide for 32 semiconductors (at worst 1.0), and too narrow for five wide-gap oxides (0.5), seven wide-gap halides (1.0), and copper(I) oxide and halides (0.9). Quantum ESPRESSO's atomic code gives that change in the potential, and VASP the levels. Our own scripts trim the change, add it to the PAW data, choose the shells and radii, and find the band edges.", "caveats": ["Its base functional and its rule for d shells were kept here partly because the alternatives overshot measured gaps further, and this crystal may have been among those compared."]}, "caution": "Some of these results are doubtful; see the notes after them.", "values": {"band_gap_in_PBEsol-1/2_in_eV": 5.02, "excess_of_the_least_direct_gap_over_the_band_gap_in_PBEsol-1/2_in_eV": 0.05}, "structure": {"cell": {"a": 12.209, "b": 6.704, "c": 14.573, "beta": 90.2}, "sites": [["Na", "8f", 0.1266, 0.1345, 0.465], ["Zn", "4e", 0, 0.2315, 0.25], ["Zn", "8f", 0.0075, 0.3122, 0.868], ["Se", "8f", 0.1403, 0.33, 0.0682], ["Se", "8f", 0.1813, 0.1014, 0.7313], ["O", "8f", 0.0301, 0.4009, 0.14], ["O", "8f", 0.0679, 0.2107, 0.9845], ["O", "8f", 0.0982, 0.0879, 0.6368], ["O", "8f", 0.1274, 0.3088, 0.7808], ["O", "8f", 0.1283, 0.0892, 0.2964], ["O", "8f", 0.1752, 0.4515, 0.524]], "relaxed_in": "r²SCAN", "starting_structure": "a measured one from the Crystallography Open Database"}, "notes_on_the_results": {"notes": ["Band gap in PBEsol-1/2, by VASP, on the structure that r²SCAN gave: 5.02 eV, indirect, from the zone-boundary point k = (1, 0, 0) to a point near k = (0, 0.24, 0). The least direct gap is 5.07 eV, at Γ. Here k is in the reciprocal axes of the conventional cell.", "In plain PBEsol, the valence top's projection on the atoms' orbitals is 75% O p. Zn 3d held at least a quarter of the top at a later stage, once another shell had been corrected. Half an electron was taken from each of O 2p and Zn 3d.", "The radii were scanned on a coarser k-mesh, where plain PBEsol gives a gap of 3.67 eV. Each shell was scanned with the other kept shells corrected. With O 2p's potential cut off at 1.20, 1.40 and 1.64 Å, the gap is 4.89, 5.02 and 4.88 eV, against 3.75 without it, so 1.40 Å was taken. With Zn 3d's potential cut off at 0.83, 0.97 and 1.13 Å, the gap is 5.01, 5.02 and 5.01 eV, against 4.72 without it, so 0.96 Å was taken, at the peak of a curve through those.", "With the correction, Se 4p holds 14% of the top on that mesh, short of the quarter from which a shell is corrected. Correcting it too, with a quarter of an electron from each bonded shell, would give 4.39 eV there, in place of 5.02. That threshold is only a convention, and a like crystal may fall on its other side.", "With the correction, the projection is 68% O p, 13% Se p and 10% Se s at the valence top, and 40% Se p and 35% O p at the conduction bottom.", "Band gap in r²SCAN itself, by our DFT code in the ground state: 4.09 eV, indirect, from the zone-boundary point k = (1, 0, 0) to a point near k = (0, 0.22, 0)."]}, "run_times": {"this_calculation": ["VASP, PBEsol-1/2 ground state and band-edge search, with the coarser runs that choose the correction (42 atoms, 16 k-points): 78 min on 16 vCPUs (AMD EPYC)."]}}